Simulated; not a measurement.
{"formula": "LaPd2SbP", "space_group": "P4/nmm", "property": "surface energy and work function", "of": {"face": "(0 0 1)", "terminations": ["2 Pd, with Sb at 1.41 Å beneath it as cut", "Sb, with La at 1.32 Å beneath it as cut"]}, "method": {"name": "r²SCAN on a slab", "program": "dft", "known_error": "In our r²SCAN tests, work functions were 0.2 eV too low on average and up to 0.7 (37 faces of 16 crystals), and five elements' mean surface energies within 21% of measurement; compounds' are untested."}, "notes": ["The surface stress is rough: in our test on one face of a metal, it went from 0.8 to 1.9 N/m with the mesh and the thickness.", "The cut breaks 19.6 La–Pd (3.55 Å) and 19.6 Pd–Sb (2.66 Å) bonds per nm², for the two new faces together.", "The slab's two sides differ, so its energy and stress are their means, and any pair of numbers is in the order of the terminations.", "The slab is bare and stoichiometric. A learned potential (PET-OMat) chose its cut and starting positions, from which r²SCAN relaxed it, with its middle held. A reconstruction may have been missed, and no other thickness was tried.", "The values leave out spin–orbit coupling."], "caution": "Some of these results are doubtful; see the notes after them.", "values": {"mean_surface_energy_J_per_m2": 1.2, "work_function_eV": [4.37, 4.94], "mean_tensile_surface_stress_averaged_over_directions_N_per_m": 0.6, "outer_atoms_move_out_from_slab_middle_A": [{"Pd": -0.31}, {"Sb": -0.04}]}, "structure": {"origin_choice": 2, "cell": {"a": 4.516, "c": 10.067}, "sites": [["La", "2c", 0.25, 0.25, 0.2718], ["Pd", "2a", 0.75, 0.25, 0], ["Pd", "2c", 0.25, 0.25, 0.5942], ["Sb", "2c", 0.25, 0.25, 0.8596], ["P", "2b", 0.75, 0.25, 0.5]], "relaxed_in": "r²SCAN", "starting_structure": "a calculated one from the Open Quantum Materials Database", "slab": {"atoms": 40, "thickness_A": 20.1, "surface_cell": {"a": 4.52, "b": 9.03, "gamma": 90.0}}}, "ground_state": {"method": "r²SCAN", "program": "dft", "energy_above_hull_meV_per_atom": 5, "magnetic_order": "none"}, "notes_on_the_results": {"notes": ["Relaxing doubles the face's cell.", "It moves Pd atoms by up to 1.2 Å, so the values are of a face that has rearranged, and may no longer end as it was cut.", "Another cut of this face gives 1.32 J/m², as the mean of its two sides.", "Another cut of this face gives 1.22 J/m², as the mean of its two sides.", "Another cut of this face gives 1.22 J/m²."]}, "run_times": {"this_property": ["The learned potential PET-OMat, first guess at the structure, which DFT may not use (10 atoms): 12 s on 4 vCPUs (Intel Xeon).", "The learned potential PET-OMat, screening and relaxations of candidate slabs, 4 runs (at most 112 atoms): from 48 s (1 face) to 6.8 min (13 faces) on 16 vCPUs (AMD EPYC), summing to 9.6 min.", "r²SCAN relaxation in a fixed cell, 6 runs (cell with vacuum): from 73 s (30 atoms, 32 k-points, 6 steps) to 2.8 min (40 atoms, 32 k-points, 5 steps) on 16 vCPUs (Intel Xeon), summing to 12 min.", "r²SCAN single point, 10 runs: from 13 s (20 atoms, 567 k-points) to 1.7 min (40 atoms, 81 k-points, cell with vacuum) on 16 vCPUs, summing to 8.3 min.", "Together these used 7.9 vCPU-hours.", "These runs were for 6 cuts of its faces together."]}}